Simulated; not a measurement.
{"formula": "NbSbO4", "space_group": "Pnna", "property": "Seebeck coefficient against doping and temperature", "of": {"carriers": "electrons"}, "method": {"name": "Boltzmann equation at a constant relaxation time, on HSE06's bands with spin–orbit coupling, as our own script fitted them to its levels and r²SCAN's", "program": "The DFT code and BoltzTraP2 26.3.1", "known_error": "In our only tests with gaps over 1 eV in r²SCAN, on three oxides and TiCoSb, whose gaps reach 2.2 eV, it fell short of all 14 measured coefficients, typically by a third. Our checks add no k-points between the lines that a note describes, so a value can occasionally be off by several times what they show, above all where many bands cross near an edge, as in a supercell."}, "notes": ["Each mass is that of one parabolic band with as many electrons and the same conductivity or Seebeck coefficient.", "The values without an axis are for grains of all orientations side by side.", "While one sign of carrier conducts, the coefficient depends on how the relaxation time changes with energy, and not on its length. The second set of values has scattering in proportion to the density of states, which in doped crystals missed measurements by more, nearly always falling short, and sometimes had the wrong sign.", "Doping only moves the Fermi level in the static crystal's bands, which is crude at 10²¹ per cm³. Phonon drag and polarons are left out, and whether the crystal can be so doped or so heated isn't calculated.", "The remaining notes are on the crystal's structure and ground state.", "The gap in r²SCAN is typically 20 to 30% too narrow, by our tests."], "caution": "Some of these results are doubtful; see the notes after them.", "values": {"net_doping_per_cm3": [1e+18, 1e+19, 1e+20, 1e+21], "seebeck_coefficient_microvolt_per_K": {"300 K": [-628, -430, -236, -72], "600 K": [-712, -514, -317, -138], "900 K": [-766, -568, -371, -184]}, "seebeck_coefficient_with_scattering_by_density_of_states_microvolt_per_K": {"300 K": [-588, -390, -200, -29], "600 K": [-658, -460, -263, -75], "900 K": [-704, -505, -308, -118]}, "seebeck_coefficient_by_axis_microvolt_per_K": {"a": {"300 K": [-630, -433, -239, -81], "600 K": [-720, -521, -325, -145], "900 K": [-773, -575, -378, -190]}, "b": {"300 K": [-618, -420, -226, -44], "600 K": [-686, -488, -291, -107], "900 K": [-736, -538, -341, -155]}, "c": {"300 K": [-639, -441, -246, -86], "600 K": [-729, -531, -334, -155], "900 K": [-783, -584, -387, -198]}}, "conductivity_over_relaxation_time_1e18_per_ohm_m_s": {"300 K": [0.015, 0.15, 1.6, 15], "600 K": [0.015, 0.15, 1.4, 13], "900 K": [0.013, 0.13, 1.2, 11]}, "conductivity_over_relaxation_time_by_axis_1e18_per_ohm_m_s": {"a": {"300 K": [0.018, 0.18, 1.8, 19], "600 K": [0.018, 0.18, 1.8, 17], "900 K": [0.016, 0.16, 1.6, 15]}, "b": {"300 K": [0.016, 0.16, 1.6, 13], "600 K": [0.013, 0.13, 1.3, 10], "900 K": [0.01, 0.1, 0.98, 8.0]}, "c": {"300 K": [0.012, 0.12, 1.2, 13], "600 K": [0.013, 0.13, 1.3, 12], "900 K": [0.012, 0.12, 1.2, 11]}}, "fermi_level_above_the_conduction_band_bottom_eV": {"300 K": [-0.12, -0.06, 0.0, 0.13], "600 K": [-0.3, -0.18, -0.06, 0.1], "900 K": [-0.51, -0.33, -0.15, 0.06]}, "conductivity_mass_in_electron_masses": {"300 K": [1.8, 1.8, 1.8, 1.9], "600 K": [1.9, 1.9, 1.9, 2.1], "900 K": [2.3, 2.3, 2.3, 2.5]}, "seebeck_mass_in_electron_masses": {"300 K": [2.8, 2.8, 2.8, 2.5], "600 K": [2.7, 2.7, 2.7, 2.7], "900 K": [2.8, 2.8, 2.8, 2.8]}, "highest_power_factor_over_relaxation_time_1e10_W_per_m_K2_s": {"300 K": 11, "600 K": 25, "900 K": 38}, "doping_at_that_power_factor_per_cm3": {"300 K": 3e+20, "600 K": 9e+20, "900 K": 1e+21}, "seebeck_coefficient_at_that_power_factor_microvolt_per_K": {"300 K": -148, "600 K": -148, "900 K": -184}, "gap_of_these_bands_eV": 3.55}, "structure": {"cell": {"a": 5.585, "b": 11.889, "c": 4.994}, "sites": [["Nb", "4d", 0.1358, 0.25, 0.25], ["Sb", "4c", 0.25, 0, 0.6929], ["O", "8e", 0.0792, 0.0949, 0.4175], ["O", "8e", 0.1537, 0.6991, 0.5078]], "relaxed_in": "r²SCAN", "starting_structure": "a calculated one from the Materials Project"}, "ground_state": {"method": "r²SCAN", "program": "dft", "energy_above_hull_meV_per_atom": 0, "magnetic_order": "none"}, "notes_on_the_results": {"notes": ["The bands are r²SCAN's, corrected by a fit to HSE06's own levels at 38 k-points. Near the edges the fit misses a point that is left out of it by about 3 meV, on average.", "The bands have a gap of 3.55 eV, against a gap of 2.81 eV in r²SCAN with spin–orbit coupling.", "Within 0.3 eV of their bottom, the conduction bands have minima at a point near k = (0.5, 0.14, 0.5) (2 valleys), at Γ (one valley, 0.18 eV higher), at a point near k = (0, 0.5, 0.11) (2 valleys, 0.23 eV higher) and at a point near k = (0.49, 0.33, 0.49) (2 valleys, 0.24 eV higher). Here k is in the reciprocal axes of the conventional cell. Valleys with a barrier of under 15 meV between them count as one. Where two bands cross, the interpolation can make the crossing look like a valley.", "The sums count the calculated bands' states within 1.2 eV of the band edges, with BoltzTraP2's limit on the Fermi function's argument (fd._FD_XMAX) set to 60. For the second set, our script finds the mean squared velocity at each energy in bins of 0.005 meV, on up to eight randomly shifted k-meshes.", "BoltzTraP2 interpolated the bands from 756 k-points that symmetry leaves distinct, and misses further points near the edges by about 1 meV. The crystal's lattice planes lie up to 11.9 Å apart, so each k-point near a band edge was put on a line of 16 across the zone, at right angles to those planes. As a check, the sums were repeated with lines of half as many, and with a Fourier series that is smoother from one line to the next, each time with other random shifts. That changes the given tables of Seebeck coefficients and conductivities by 2% or less, with a coefficient's size taken as at least 86 μV/K and at most 500.", "The highest power factor is sought among the dopings of 10¹⁷ to 10²¹ per cm³ that give the coefficient the carriers' own sign, and leave the Fermi level within 0.5 eV of the gap. At 900 K it is still rising at one of those limits."]}, "run_times": {"this_property": ["r²SCAN+SOC single point with band energies, 8 runs (24 atoms, 24 k-points): from 9 s (bands at 2 k-points) to 55 s (bands at 53 k-points) on 16 vCPUs (AMD EPYC), summing to 4.2 min.", "Gaussian-process model of a hybrid's correction to the bands, 3 runs: 2 s each on 4 vCPUs (Intel Xeon), summing to 6 s.", "HSE06+SOC single point with band energies, 5 runs (24 atoms, 18 k-points, bands at 6 k-points, light settings): 57 to 81 s each on 32 vCPUs (AMD EPYC), summing to 5.3 min.", "r²SCAN+SOC single point with band energies, 9 runs (24 atoms, 24 k-points): from 1.7 min (bands at 66 k-points) to 3.5 min (bands at 65 k-points) on 16 vCPUs (Intel Xeon), summing to 20 min.", "BoltzTraP2, band interpolation and Boltzmann transport, 3 runs (24 atoms, 15 bands): from 14 s (413 irreducible k-points) to 20 s (756 irreducible k-points) on 4 vCPUs (AMD EPYC), summing to 52 s.", "BoltzTraP2, band interpolation and search for valleys (24 atoms, 15 bands, 171 irreducible k-points): 2 s on 4 vCPUs (AMD EPYC).", "Together these used 9.4 vCPU-hours."]}}